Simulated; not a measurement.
{"material": "amorphous SiO₂/largely crystalline HfO₂ with an oxide layer of 75% Be and 25% Mg", "family": "dipole layers between amorphous silica and largely crystalline hafnia", "design": {"dopant": "Be", "codopant": "Mg", "share": 25}, "added_cations_1e14_per_cm2": {"Be": 5.44, "Mg": 1.81}, "method": "Learned potentials made this structure. NEP89 quenched the two films, and PET-MAD relaxed them, and then, with every mass set to 25 u, melted the middle of the stack at 5000 K, held it at 3200 K for 4.5 ps, cooled it to 1400 K in 9 ps and then to 100 K, and relaxed it. r²SCAN at 500 eV (PAW, Γ point, dipole correction) then relaxed it for up to 12 steps, towards 0.12 eV/Å. Atoms tagged 0 stayed where the potentials put them, and those tagged 2 moved as one body. The undoped stacks' and crystalline oxides' values were calculated beforehand in the DFT code, with the same PAW files. A threshold shift is the vacuum step of a blank, which is the same stack with a layer of HfO₂, less this stack's.", "check_against_measurements": "This method missed its check: for six elements, differences between mean shifts were 0.32 V off, where 0.25 was allowed and predicting no change gives 0.44. That supports a large change's direction, and not its size. The other quantities are unchecked. No measured shift was compared for Be.", "limits": "There is no silicon channel, gate metal or fixed charge, and the layer was put at the interface by hand. The potentials have no explicit long-range electrostatics. PET-MAD's energies favour large dipoles more than r²SCAN's do, so it probably exaggerates differences between layers. The slab's free faces can set its gap. The melt's height is fixed by an assumed volume for each oxide, which the added thickness mostly repeats.", "note": "This is one small glass. Its step scatters from glass to glass by 0.6 to 1.2 V, depending on the layer, so only the mean of many is a prediction. A state's shares are as the DFT code divides it among the atoms, and another division would give other shares.", "zero_of_the_shifts": "The blank only adds HfO₂ to HfO₂, which should shift nothing, yet its vacuum step lies 0.26 ± 0.05 V from that of the stack with no layer, for an unknown cause. So the zero of these shifts is unsure by about that much, and those from the blank were mostly more negative than the measured ones.", "threshold_shift_of_all_cells_V": {"mean": 0.016, "standard_error": 0.08, "cells": 127, "mean_from_the_stack_with_no_layer": 0.277}, "r2SCAN": {"vacuum_step_hafnia_less_silica_eV": 0.514, "slab_gap_eV": 3.595, "highest_filled_state_shares": {"Si": 0.0, "O": 0.95, "Hf": 0.04, "Be": 0.0, "Mg": 0.0}, "lowest_empty_state_shares": {"Si": 0.2, "O": 0.69, "Hf": 0.05, "Be": 0.02, "Mg": 0.03}, "threshold_shift_V": -2.293, "largest_force_left_eV_per_angstrom": 0.1, "dopants": {"Be": {"effective_coordination_number": 3.17, "oxygen_bond_angstrom": 1.584, "share_of_its_oxygens_on_Si": 0.28, "share_of_its_oxygens_on_Hf": 0.78}, "Mg": {"effective_coordination_number": 4.28, "oxygen_bond_angstrom": 2.06, "share_of_its_oxygens_on_Si": 0.33, "share_of_its_oxygens_on_Hf": 0.78}}, "Si_O_Si_bridges": 43, "oxygens_on_one_Si": 10, "O_O_bonds": 0}, "structure_from_the_learned_potentials": {"cell_angstrom": [10.5, 10.5, 28.0], "elements": "Si O O Si O O O O O O O O O O Si O O O O Si O Si O Si O O O Si O O Si O Si Si O O O O O Si O O Si Si Si Si Si O O O O O O Si Si O O O Si Si Si Si O O O O O O Si Si O O O O O Hf O O Hf Hf O O O Hf Hf O Hf O Hf O O Hf O O O O O O O O O O Hf Hf O Hf O Hf Hf Hf O O Hf O O O O O O O O Hf O O O O O O Hf O O Hf O Hf Hf O Hf O Hf Hf Hf O O O O Be O O Be O O O Be Be Mg O Be O Be Mg", "tags": "0110000011001011011111110101001001100110111010111110011011000011000001101222211212122212221112222212212111211111211122111211212112221111222121221111111111111111", "positions_angstrom": [[5.218, 5.362, 8.146], [1.407, 6.334, 11.777], [8.257, 3.815, 9.534], [4.324, 3.213, 6.257], [1.137, 1.319, 6.073], [6.629, 0.207, 6.275], [0.399, 10.289, 8.227], [4.559, 6.758, 7.587], [2.6, 4.656, 10.128], [0.941, 0.566, 11.85], [2.836, 3.386, 5.615], [2.194, 7.564, 6.803], [0.835, 8.18, 10.091], [7.838, 1.337, 8.393], [1.756, 3.432, 9.46], [9.594, 6.089, 10.292], [4.456, 1.588, 6.386], [9.011, 9.222, 9.979], [6.552, 4.952, 12.284], [10.34, 1.575, 15.766], [5.433, 5.317, 9.764], [4.354, 9.839, 9.578], [3.393, 0.048, 10.654], [6.014, 2.059, 12.008], [0.028, 6.51, 5.654], [9.024, 0.098, 12.298], [10.154, 7.907, 7.808], [0.17, 7.06, 11.085], [5.563, 3.87, 5.381], [4.366, 4.037, 7.68], [10.006, 1.33, 11.801], [4.326, 9.26, 6.434], [7.028, 4.199, 6.083], [9.511, 4.82, 9.253], [9.722, 7.92, 12.134], [3.38, 8.829, 8.799], [7.637, 2.713, 6.291], [5.443, 9.057, 10.518], [5.64, 0.504, 12.283], [1.472, 2.885, 6.352], [3.987, 5.558, 12.023], [7.278, 8.807, 12.328], [5.682, 9.402, 12.078], [0.607, 7.782, 6.485], [2.423, 5.059, 11.732], [0.201, 0.11, 6.606], [8.793, 9.161, 11.604], [7.831, 7.18, 17.735], [0.845, 2.634, 14.891], [4.952, 3.135, 11.377], [4.721, 8.689, 13.157], [1.792, 2.91, 7.943], [9.182, 0.542, 6.294], [5.28, 4.773, 11.299], [8.226, 2.182, 9.705], [9.522, 5.233, 7.704], [7.193, 1.966, 10.92], [2.169, 2.191, 10.345], [10.381, 8.952, 9.04], [7.81, 1.194, 6.791], [5.103, 0.162, 6.827], [3.623, 8.076, 7.374], [0.253, 3.925, 9.678], [9.622, 1.582, 10.239], [5.194, 0.178, 8.435], [0.514, 9.245, 5.77], [6.644, 5.122, 7.378], [0.252, 3.848, 5.878], [9.777, 5.136, 6.117], [2.43, 1.076, 11.442], [1.89, 3.931, 12.744], [8.309, 4.967, 5.395], [9.79, 1.906, 17.291], [5.486, 8.505, 20.794], [5.487, 5.786, 20.61], [1.989, 7.04, 22.192], [1.988, 5.787, 20.61], [0.22, 4.655, 18.999], [9.589, 6.296, 15.063], [5.484, 1.785, 22.183], [5.268, 9.053, 16.944], [3.734, 0.492, 22.548], [5.106, 2.116, 18.152], [7.235, 9.623, 21.08], [0.236, 4.378, 21.098], [1.983, 3.26, 20.801], [6.968, 1.345, 15.23], [7.232, 2.932, 22.617], [8.983, 1.785, 22.186], [8.986, 3.263, 20.805], [3.683, 4.56, 18.965], [5.922, 4.527, 14.54], [5.258, 6.382, 14.432], [7.235, 8.187, 22.614], [1.979, 0.536, 20.597], [8.99, 5.791, 20.616], [8.982, 0.538, 20.597], [1.988, 8.507, 20.794], [0.507, 7.742, 15.398], [0.233, 2.932, 22.619], [5.484, 0.534, 20.596], [8.118, 7.741, 14.934], [3.736, 4.375, 21.09], [1.875, 5.721, 18.472], [2.657, 9.01, 16.213], [7.332, 8.764, 16.738], [3.737, 8.188, 22.613], [3.598, 5.889, 15.945], [2.957, 2.288, 14.58], [0.67, 9.056, 17.105], [6.681, 9.796, 14.772], [5.328, 5.061, 16.594], [5.486, 7.039, 22.193], [7.108, 0.59, 17.061], [3.79, 9.636, 18.844], [3.351, 7.03, 17.616], [7.232, 0.49, 22.553], [3.739, 5.744, 22.565], [6.51, 2.601, 13.476], [0.178, 9.943, 18.877], [2.045, 4.957, 16.618], [3.737, 9.623, 21.076], [9.255, 5.021, 16.614], [7.251, 9.768, 18.974], [7.237, 5.744, 22.57], [9.178, 9.542, 16.92], [8.987, 8.51, 20.802], [0.348, 7.137, 18.087], [9.049, 5.815, 18.52], [5.486, 3.259, 20.798], [0.244, 5.744, 22.573], [1.982, 1.785, 22.184], [6.924, 3.221, 16.062], [5.485, 4.015, 18.293], [8.998, 0.455, 18.425], [2.932, 7.118, 14.389], [0.238, 9.625, 21.078], [0.231, 0.49, 22.553], [8.989, 7.042, 22.198], [5.437, 0.222, 18.467], [7.235, 4.377, 21.095], [3.939, 3.962, 14.671], [3.734, 2.933, 22.614], [0.241, 8.188, 22.612], [8.916, 1.456, 14.934], [8.13, 4.183, 15.961], [4.456, 1.16, 15.264], [3.118, 1.452, 12.837], [7.409, 8.696, 14.006], [7.892, 4.955, 14.605], [0.794, 0.279, 15.905], [9.849, 2.744, 12.573], [0.475, 3.682, 13.47], [3.771, 8.593, 17.58], [8.462, 4.241, 12.821], [7.369, 4.505, 18.914], [4.28, 7.22, 13.609], [10.169, 5.085, 13.638], [2.002, 8.049, 15.131], [4.509, 9.701, 15.174]]}, "structure_after_r2SCAN": {"cell_angstrom": [10.5, 10.5, 28.0], "elements": "Si O O Si O O O O O O O O O O Si O O O O Si O Si O Si O O O Si O O Si O Si Si O O O O O Si O O Si Si Si Si Si O O O O O O Si Si O O O Si Si Si Si O O O O O O Si Si O O O O O Hf O O Hf Hf O O O Hf Hf O Hf O Hf O O Hf O O O O O O O O O O Hf Hf O Hf O Hf Hf Hf O O Hf O O O O O O O O Hf O O O O O O Hf O O Hf O Hf Hf O Hf O Hf Hf Hf O O O O Be O O Be O O O Be Be Mg O Be O Be Mg", "tags": "0110000011001011011111110101001001100110111010111110011011000011000001101222211212122212221112222212212111211111211122111211212112221111222121221111111111111111", "positions_angstrom": [[5.218, 5.362, 8.146], [1.585, 6.387, 11.645], [8.361, 3.8, 9.531], [4.324, 3.213, 6.257], [1.137, 1.319, 6.073], [6.629, 0.207, 6.275], [0.399, 10.289, 8.227], [4.559, 6.758, 7.587], [2.742, 4.671, 10.03], [1.052, 0.58, 11.821], [2.836, 3.386, 5.615], [2.194, 7.564, 6.803], [0.881, 8.215, 10.054], [7.838, 1.337, 8.393], [1.847, 3.443, 9.454], [9.672, 6.106, 10.284], [4.456, 1.588, 6.386], [9.02, 9.201, 9.951], [6.727, 4.941, 12.154], [10.559, 1.593, 15.585], [5.529, 5.343, 9.723], [4.383, 9.817, 9.571], [3.463, 0.028, 10.665], [6.118, 2.054, 11.949], [0.028, 6.51, 5.654], [9.137, 0.104, 12.234], [10.154, 7.907, 7.808], [0.279, 7.07, 11.058], [5.563, 3.87, 5.381], [4.366, 4.037, 7.68], [10.12, 1.34, 11.74], [4.326, 9.26, 6.434], [7.028, 4.199, 6.083], [9.593, 4.83, 9.256], [9.842, 7.933, 12.11], [3.38, 8.829, 8.799], [7.637, 2.713, 6.291], [5.508, 9.016, 10.44], [5.731, 0.496, 12.166], [1.472, 2.885, 6.352], [4.142, 5.583, 11.934], [7.379, 8.796, 12.227], [5.792, 9.4, 11.983], [0.607, 7.782, 6.485], [2.58, 5.099, 11.635], [0.201, 0.11, 6.606], [8.895, 9.16, 11.579], [8.124, 7.131, 17.478], [1.009, 2.696, 14.729], [5.086, 3.134, 11.281], [4.852, 8.687, 13.068], [1.792, 2.91, 7.943], [9.182, 0.542, 6.294], [5.418, 4.764, 11.238], [8.327, 2.165, 9.683], [9.522, 5.233, 7.704], [7.335, 1.942, 10.911], [2.291, 2.194, 10.306], [10.381, 8.952, 9.04], [7.81, 1.194, 6.791], [5.103, 0.162, 6.827], [3.623, 8.076, 7.374], [0.361, 3.981, 9.693], [9.74, 1.559, 10.161], [5.194, 0.178, 8.435], [0.514, 9.245, 5.77], [6.644, 5.122, 7.378], [0.252, 3.848, 5.878], [9.777, 5.136, 6.117], [2.538, 1.102, 11.436], [2.045, 3.958, 12.606], [8.309, 4.967, 5.395], [10.033, 1.901, 17.112], [5.763, 8.482, 20.56], [5.765, 5.763, 20.375], [2.267, 7.018, 21.957], [2.266, 5.764, 20.375], [0.493, 4.623, 18.764], [9.786, 6.33, 14.884], [5.761, 1.762, 21.948], [5.515, 9.031, 16.747], [4.012, 0.469, 22.313], [5.362, 2.118, 17.955], [7.512, 9.6, 20.846], [0.514, 4.355, 20.863], [2.261, 3.237, 20.566], [7.195, 1.365, 15.115], [7.51, 2.91, 22.383], [9.26, 1.762, 21.951], [9.263, 3.241, 20.57], [3.949, 4.552, 18.731], [6.147, 4.538, 14.432], [5.467, 6.398, 14.266], [7.512, 8.164, 22.379], [2.257, 0.514, 20.362], [9.267, 5.768, 20.381], [9.26, 0.515, 20.362], [2.265, 8.484, 20.559], [0.721, 7.759, 15.173], [0.511, 2.909, 22.384], [5.762, 0.511, 20.361], [8.309, 7.754, 14.756], [4.013, 4.352, 20.855], [2.137, 5.688, 18.264], [2.91, 8.989, 15.954], [7.583, 8.75, 16.603], [4.015, 8.166, 22.378], [3.82, 5.891, 15.745], [3.143, 2.312, 14.564], [0.924, 9.054, 16.882], [6.873, 9.843, 14.616], [5.553, 5.079, 16.414], [5.764, 7.016, 21.958], [7.366, 0.624, 16.922], [4.033, 9.63, 18.614], [3.574, 7.038, 17.399], [7.51, 0.468, 22.318], [4.017, 5.721, 22.33], [6.62, 2.592, 13.398], [0.451, 9.935, 18.641], [2.322, 4.885, 16.42], [4.014, 9.601, 20.842], [9.548, 4.996, 16.391], [7.514, 9.699, 18.732], [7.514, 5.721, 22.336], [9.432, 9.542, 16.701], [9.264, 8.487, 20.568], [0.61, 7.12, 17.855], [9.336, 5.781, 18.308], [5.764, 3.236, 20.564], [0.521, 5.722, 22.338], [2.26, 1.762, 21.95], [7.176, 3.251, 15.942], [5.762, 4.01, 18.099], [9.262, 0.44, 18.226], [3.085, 7.04, 14.166], [0.515, 9.602, 20.844], [0.509, 0.468, 22.319], [9.266, 7.019, 21.964], [5.679, 0.222, 18.263], [7.513, 4.355, 20.86], [4.17, 3.95, 14.477], [4.011, 2.91, 22.379], [0.518, 8.165, 22.377], [9.132, 1.461, 14.762], [8.395, 4.184, 15.775], [4.642, 1.175, 15.198], [3.253, 1.483, 12.808], [7.536, 8.697, 13.892], [8.114, 4.961, 14.43], [1.057, 0.322, 15.691], [9.988, 2.781, 12.453], [0.65, 3.715, 13.341], [4.034, 8.586, 17.378], [8.667, 4.326, 12.635], [7.657, 4.497, 18.689], [4.45, 7.191, 13.449], [10.372, 5.154, 13.428], [2.216, 8.033, 14.898], [4.694, 9.721, 15.024]]}, "run_times": ["melt and quench of 2 cells with the learned potential PET-MAD, 64 runs (160 atoms): 1,995 to 9,053 s each on 4 vCPUs (AMD EPYC, Intel Xeon).", "r²SCAN relaxation, 128 runs (160 atoms): 138 to 1,126 s each on 16 vCPUs (AMD EPYC, Intel Xeon).", "HSE06 single point, 4 runs (160 atoms): 583 to 738 s each on 16 vCPUs (Intel Xeon)."]}